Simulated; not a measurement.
{"formula": "BiSe2", "space_group": "C2/m", "property": "band gap under pressure", "method": {"name": "r²SCAN+rVV10, from cells of slightly less and more volume with the shape and atoms relaxed, at 0 K", "program": "dft", "known_error": "In our tests of r²SCAN on nine mostly stiff crystals without moments, the gap's dE/d ln V was on average 1.0 eV from the measured one and its dE/dP 7 meV per GPa, though a soft crystal's error per GPa can be many times that."}, "notes": ["Its molecules, chains or layers are only weakly bound to one another, so the modulus, and any slope per GPa, is rough.", "The remaining notes are on the crystal's structure and ground state.", "The ground state's two gaps alone don't show whether spin–orbit coupling has inverted the bands.", "Without spin–orbit coupling, the gap in r²SCAN+rVV10 of a compound of Pb, Bi or Po can be far wider than the real one, as it is in PbTe and Bi₂Te₃.", "With spin–orbit coupling a gap in r²SCAN+rVV10 is usually too narrow, unless the bands are inverted, so it needn't be nearer the real one than the gap without."], "caution": "Some of these results are doubtful; see the notes after them.", "structure": {"cell": {"a": 11.213, "b": 4.103, "c": 8.035, "beta": 107.4}, "sites": [["Bi", "4i", 0.1013, 0, 0.3275], ["Se", "4i", 0.351, 0, 0.3911], ["Se", "4i", 0.3903, 0, 0.9299]], "relaxed_in": "r²SCAN+rVV10", "starting_structure": "a calculated one from the Alexandria database"}, "values": {"gap_slope_with_pressure_meV_per_GPa": -67.8, "gap_slope_with_log_volume_eV": 1.67, "least_direct_gap_slope_with_log_volume_eV": 1.47, "hydrostatic_bulk_modulus_GPa": 24.6}, "ground_state": {"method": "r²SCAN+rVV10", "program": "dft", "energy_above_hull_meV_per_atom": 37, "band_gap_eV": 0.78, "band_gap_with_spin_orbit_eV": 0.28, "magnetic_order": "none"}, "notes_on_the_results": {"notes": ["With 2% less and more volume (steps of 0.02 in ln V), and the shape and atoms relaxed, the pressure changes by +0.54 and −0.45 GPa, which is a bulk modulus of 24.6 GPa. Each 1% of volume changes a by 0.49%, b by 0.26% and c by 0.42%, and the angles too.", "The r²SCAN+rVV10 gap changes by −31 meV when squeezed and by +36 meV when stretched, so dE/d ln V is 1.67 eV and dE/dP is −67.8 meV per GPa.", "The least direct gap changes by −27 meV when squeezed and by +32 meV when stretched, so its dE/d ln V is 1.47 eV and its dE/dP is −59.8 meV per GPa.", "Spin–orbit coupling more than halves the gap in r²SCAN+rVV10, so these values, which leave it out, may be far off.", "The remaining notes are on the crystal's structure and ground state.", "The crystal's relaxation moved far from the starting structure.", "The crystal's relaxation began in space group P-1 with 6 atoms in the primitive cell, and ended within 0.03 Å of the higher symmetry of space group C2/m.", "Another structure of this formula, one from the Materials Project in space group C2/m too but with its atoms arranged differently, lies 22 meV per atom below the crystal."]}, "run_times": {"this_property": ["r²SCAN+rVV10 relaxation in a fixed cell, 11 runs (6 atoms, 216 k-points): from 9 s (1 step) to 34 s (7 steps) on 16 vCPUs (AMD EPYC), summing to 3.7 min.", "r²SCAN+rVV10 single point with band energies, 3 runs (6 atoms): from 7 s (160 k-points, bands at 112 k-points) to 8 s (140 k-points, bands at 111 k-points) on 16 vCPUs (AMD EPYC), summing to 23 s.", "Together these used 65 vCPU-minutes."]}}